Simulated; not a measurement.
{"film": "amorphous In–Zn oxide (In:Zn = 2:1)", "defect": "one H in an oxygen vacancy", "method": "Plane-wave PAW DFT in VASP 6.6.1, with the potentials In_d, Ga_d_GW, Zn, O and H, at 450 eV, in a periodic amorphous cell of about 72 metal atoms, made self-consistent at the one k-point (¼, ¼, ¼). Each run begins with a rough one in PBEsol, which in a charged cell gives a BRMIX warning, as it starts from neutral atoms. Every run is a single point at a structure that r²SCAN relaxed in our DFT code, in a cell that a learned potential had quenched. A defect's structure is a minimum from a search about one site. It needn't be the lowest there, nor its charge the stable one. The cell has one defect for about 100 O, and a uniform background cancels any charge. Its O are matched to the perfect film's by the least movement, which also names any vacant site, and a distance from the defect is from the nearest of that site and its H. r²SCAN and LAK are meta-GGAs, and HSE06 is a screened hybrid. A quadrupole coupling, as NMR sees it, is C_Q = eQV_zz/h, where V_zz is the largest principal value in size of the electric field gradient at the nucleus, with the atoms at rest and no spin. η is that tensor's asymmetry, from 0 to 1, and near 1 the sign of C_Q means little. Q is 2.85783 for ²H, −25.58 for ¹⁷O, 772 for ¹¹⁵In, 107 for ⁷¹Ga and 122 for ⁶⁷Zn, in mb (Pyykkö, Mol. Phys. 116, 1328, 2018), the last good to 8%. The cores are frozen, so their polarisation is left out. The atoms described are any H, any hydroxyl's O, the nearest metal to any H on metal and, where electrons are trapped, the nearby metal or pair of metals whose spheres gain most s electrons in r²SCAN. Beside an H, those must also match the metals that hold the electrons in our DFT code. If that leaves no O or no metal, the most changed one is added, which is that within 4 Å whose 1s level the defect moves most, up or down. In, Ga and Zn count as bonded to O within 2.65, 2.35 and 2.5 Å, and to H within 2.45, 2.2 and 2.25, and H to O within 1.3.", "film's_making": "The film is modelled by 8 cubic, periodic and stoichiometric cells of 168 atoms, with no surface and no hydrogen of their own. A learned potential cooled each from a melt, at 30 K/ps from 1,900 to 700 K, at no pressure. Most compositions were cooled more slowly, but those like this one then tend to crystallise. r²SCAN relaxed the cells to zero pressure, though a cube keeps a shear stress of about 1 GPa, and aged them: it put a vacancy (neutral, and +2) or a proton at each O, or a hydride beside each metal atom, relaxed, undid that and relaxed again, and kept any form that was over 0.04 eV lower with no O–O or metal–metal bond. A wider search can still find lower ones. A sputtered or ALD film isn't made so, and its structure may differ.", "known_errors": "Against PySCF's r²SCAN with all electrons in 11 small molecules, the gradients at In, Ga and Zn were on average 10 to 12% too small with the usual potentials, and 2 to 4% with semicore ones, which free the next s and p shells. With either they were about 4% too small at O, and 3% too large at H. In four cells of amorphous InGaZnO₄, semicore potentials raised In's by 10%, Ga's by 9% and Zn's by 4%. No value here is corrected for that. In five defects' cells with the usual potentials, a cutoff of 600 eV or four k-points moved an element's in r²SCAN by under 1% on average. No larger cell was tried, and no second code has repeated a film.", "lab_check": "Against seven measured couplings of Zn, Ga and O in crystalline oxides and hydroxides, r²SCAN's median miss was 20%, which misses our bar of 15%, LAK's 20% and HSE06's 18%. r²SCAN's were 20 to 26% too small at three Ga, 43% at the one Zn, and up to 17% too large at three O. With semicore potentials, which we tried afterwards, its median miss was 18%. We found none at In or H, or in a film.", "series": "Quadrupole couplings: single H atoms in oxygen vacancies in amorphous In–Zn oxide (In:Zn = 2:1)", "cell": {"name": "cell 7, site 121", "atoms_with_no_defect": "In48 Zn24 O96", "side_Å": 13.01, "film's_density_g/cm³": 6.48}, "charge": "+1", "hydrogen_is": "H on metal", "metals_about_the_vacant_site_in_the_perfect_film": "In2Zn", "atoms_within_4_Å_of_the_defect_or_described_below,_by_their_numbers_in_this_cell,_xyz_in_Å": "the vacant site: 0.33 -0.06 0.13; H 167: 0.00 0.00 0.00; In 33: -1.61 0.73 0.27; Zn 56: 0.55 -1.19 -1.25; O 123: 1.80 0.46 -1.65; In 34: 2.74 0.79 0.26; O 109: -0.93 -2.50 -0.56; O 94: -0.93 1.58 2.17; O 85: -0.68 -0.65 -2.86; O 138: -2.96 0.00 -1.21; O 152: 2.32 0.84 2.48; O 151: -3.03 -0.05 1.64; O 114: 2.26 2.80 0.47; O 113: 3.68 -1.14 0.36; O 149: 1.57 -2.82 -1.71; O 166: -2.33 2.76 0.19; In 25: 0.62 0.98 -3.44; O 81: -1.26 2.12 -2.73; In 19: -2.49 -2.07 -1.89; Zn 54: 2.94 -2.27 1.75; In 4: 0.53 1.40 3.67; Zn 55: -2.10 -0.90 3.22", "about_this_form": ["A wider search in r²SCAN has since found a lower form at this site and charge.", "The film doesn't go back once this defect is undone, so its changes include a lasting rearrangement."], "nuclei": [{"nucleus": "²H of atom 167", "is": "an H on metal", "neighbours_(and_how_many_O_each_metal_has)": "In at 1.79 Å (4 O), Zn at 1.81 Å (4 O); nearest O at 2.48 and 2.73 Å", "C_Q_MHz": {"r²SCAN": 0.061, "LAK": 0.064, "HSE06": 0.063}, "η": {"r²SCAN": 0.34, "LAK": 0.34, "HSE06": 0.35}}, {"nucleus": "¹⁷O of atom 114", "is": "the most changed O within 4 Å", "neighbours_(and_how_many_O_each_metal_has)": "In at 2.01 Å (5 O), In at 2.08 Å (5 O), In at 2.13 Å (6 O)", "from_the_defect_Å": 3.47, "in_the_perfect_film": "In at 2.09 Å (5 O), In at 2.17 Å (5 O), In at 2.19 Å (6 O), In at 2.35 Å (6 O)", "moved_from_there_Å": 0.44, "in_the_perfect_film_in_r²SCAN": {"C_Q_MHz": -2.42, "η": 0.7}, "C_Q_MHz": {"r²SCAN": 4.84, "LAK": 4.47, "HSE06": 5.1}, "η": {"r²SCAN": 0.85, "LAK": 0.84, "HSE06": 0.86}}, {"nucleus": "¹¹⁵In of atom 33", "is": "the nearest metal to an H on metal", "neighbours": "O at 2.12, 2.13, 2.15 and 2.18 Å; H at 1.79 Å; nearest metal Zn at 3.09 Å", "from_the_defect_Å": 1.79, "in_the_perfect_film": "O at 2.05, 2.11, 2.14, 2.15 and 2.23 Å; nearest metal Zn at 3.13 Å", "moved_from_there_Å": 0.07, "in_the_perfect_film_in_r²SCAN": {"C_Q_MHz": -152, "η": 0.44}, "C_Q_MHz": {"r²SCAN": 217, "LAK": 214, "HSE06": 226}, "η": {"r²SCAN": 0.84, "LAK": 0.84, "HSE06": 0.85}}], "other_atoms_within_4_Å": {"columns": "the atom (and its neighbours), its distance from the defect in Å, C_Q in MHz in the perfect film in r²SCAN, the same here in r²SCAN, LAK and HSE06, and η here in r²SCAN", "rows": ["Zn 56 (4 O and 1 H, was 4 O) 1.80 -24.9 19.3 19.7 19.8 0.45", "O 123 (In3Zn, was In3) 2.37 4.30 -4.00 -3.78 -4.29 0.93", "In 34 (5 O) 2.57 -137 280 278 295 0.72", "O 109 (In2Zn2) 2.73 -1.57 1.50 1.34 1.64 0.59", "O 94 (In3Zn) 2.84 2.29 1.77 1.58 1.96 0.49", "O 85 (In4Zn, was In3Zn) 3.01 2.34 1.34 1.24 1.40 0.92", "O 138 (In4) 3.20 -1.20 1.75 1.54 1.91 0.47", "O 152 (In4) 3.21 -1.98 -2.71 -2.51 -2.89 0.33", "O 151 (In2Zn2) 3.45 3.47 -2.65 -2.43 -2.79 0.91", "O 113 (In2Zn2, was InZn2) 3.53 6.28 5.26 5.00 5.45 0.03", "O 149 (InZn2, was InZn3) 3.54 3.74 2.17 2.00 2.31 0.75", "O 166 (In4) 3.62 -1.55 -1.52 -1.47 -1.58 0.53", "In 25 (6 O) 3.63 170 -218 -215 -231 0.31", "O 81 (In4) 3.68 2.28 1.97 1.89 -2.12 0.98", "In 19 (6 O) 3.75 299 307 303 323 0.95", "Zn 54 (4 O) 3.79 32.9 37.5 38.1 37.8 0.78", "In 4 (6 O) 3.84 121 127 126 133 0.86", "Zn 55 (4 O) 3.94 34.1 33.3 34.0 33.8 0.50"]}, "run_times": ["r²SCAN ground state, with core levels and field gradients, in VASP, 2 runs (168 atoms): 639 to 765 s each on 16 vCPUs (AMD EPYC, Intel Xeon).", "LAK ground state, with core levels and field gradients, in VASP (168 atoms): 800 s on 16 vCPUs (Intel Xeon).", "HSE06 ground state, with core levels and field gradients, in VASP (168 atoms): 2,984 s on 16 vCPUs (AMD EPYC)."]}